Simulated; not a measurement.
{"formula": "Ga5Al6", "space_group": "C2/m", "property": "orbital make-up of the electronic states", "method": {"name": "r²SCAN, with Löwdin's projections of the states", "program": "our DFT code", "known_error": "In our tests on 61 crystals, our DFT code and VASP agreed within 0.05 eV on a centre and 1 point on a share nine times in ten, but another choice of orbitals often changes a share by 10 to 60% of itself, and typically moves a centre by 0.1 eV, or by 0.3 for an early metal's d and 0.7 for a metal's p."}, "notes": ["Our DFT code projects the states on free atoms' orbitals, made orthogonal by Löwdin's method, and our own script averages over energy, so counts and shares are approximate.", "A shell's centre is the mean energy of the middle 80% of its filled states, over all its element's atoms, and its marks are the means around their 10% and 90% points. Its count includes its share of the bonds, so a formally empty shell has one too.", "Energies are from the Fermi level, and states are counted down to −17 eV. A shell may have gaps between its marks, so its centre is a mean and needn't be a level. Weight in a distant band can pull a mark far out, and the centre too.", "Densities of states are of both spins, and are converged to about 5%, except beside narrow peaks and in dips. Those at the Fermi level are averaged over about 0.1 eV, so beside a steep edge they take in its tail.", "The rest of the states lies in shells that aren't named, such as most elements' outer s, or in no orbital, as between the atoms."], "structure": {"cell": {"a": 7.932, "b": 10.348, "c": 4.912, "beta": 109.56}, "sites": [["Ga", "2a", 0, 0, 0], ["Ga", "4g", 0, 0.2858, 0], ["Ga", "4h", 0, 0.1448, 0.5], ["Al", "4i", 0.2975, 0, 0.8291], ["Al", "8j", 0.1971, 0.3639, 0.6554]], "relaxed_in": "r²SCAN", "starting_structure": "a calculated one from the Alexandria database"}, "values": {"filled_shells": {"Ga 4s": {"electrons_per_atom": 1.2, "centre_eV": -5.7, "lower_mark_eV": -10.4, "upper_mark_eV": -1.1}, "Ga 4p": {"electrons_per_atom": 2.0, "centre_eV": -4.34, "lower_mark_eV": -9.1, "upper_mark_eV": -0.8}, "Al 3p": {"electrons_per_atom": 1.9, "centre_eV": -4.44, "lower_mark_eV": -9.4, "upper_mark_eV": -0.8}}, "states_at_the_fermi_level_per_eV_per_atom": 0.37, "mean_states_per_eV_per_atom_in_ranges_from_the_fermi_level": {"−1.5 to 0 eV": 0.36, "−0.3 to 0 eV": 0.37, "0 to 0.3 eV": 0.36, "0 to 1.5 eV": 0.39}, "shares_at_the_fermi_level_percent": {"Al 3p": 35, "Ga 4p": 33, "Ga 4s": 13, "the rest": 19}, "states_at_the_fermi_level_per_eV_per_atom_of_its_element": {"Ga 4s": 0.1, "Ga 4p": 0.26, "Al 3p": 0.23}}, "ground_state": {"method": "r²SCAN", "program": "our DFT code", "energy_above_hull_meV_per_atom": 135, "magnetic_order": "none"}, "notes_on_the_results": {"notes": ["Within 1.5 eV of the Fermi level the density of states, per eV and atom and averaged over about 0.1 eV, is highest (0.42) at +1.15 eV. Within 1.5 eV of the Fermi level it is lowest (0.34) at −1.20 eV."]}, "run_times": {"this_property": ["Our DFT code, r²SCAN single point with density of states (11 atoms, 288 k-points, 1,694-point k-mesh for the density of states): 34 s on 16 vCPUs (Intel Xeon)."]}}